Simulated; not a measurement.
{"formula": "SrCa3", "space_group": "C2/m", "property": "orbital make-up of the electronic states", "method": {"name": "r²SCAN, with Löwdin's projections of the states", "program": "our DFT code", "known_error": "In our tests on 61 crystals, our DFT code and VASP agreed within 0.05 eV on a centre and 1 point on a share nine times in ten, but another choice of orbitals often changes a share by 10 to 60% of itself, and typically moves a centre by 0.1 eV, or by 0.3 for an early metal's d and 0.7 for a metal's p."}, "notes": ["Our DFT code projects the states on free atoms' orbitals, made orthogonal by Löwdin's method, and our own script averages over energy, so counts and shares are approximate.", "Densities of states are of both spins, and are converged to about 5%, except beside narrow peaks and in dips. Those at the Fermi level are averaged over about 0.1 eV, so beside a steep edge they take in its tail.", "The rest of the states lies in shells that aren't named, such as most elements' outer s, or in no orbital, as between the atoms. Most metals' empty p shells aren't projected on, so their neighbours' counts and shares take in part of that weight.", "The empty d shells of Sr and Ca are projected on for the shares, and not for the counts.", "The d shells of Sr and Ca are wide enough to take in part of the neighbours' states, so their weight at the Fermi level can be too high."], "values": {"states_at_the_fermi_level_per_eV_per_atom": 0.42, "mean_states_per_eV_per_atom_in_ranges_from_the_fermi_level": {"−1.5 to 0 eV": 0.77, "−0.3 to 0 eV": 0.47, "0 to 0.3 eV": 1.39, "0 to 1.5 eV": 1.44}, "shares_at_the_fermi_level_percent": {"Ca 3d": 40, "Sr 4d": 24, "the rest": 36}, "states_at_the_fermi_level_per_eV_per_atom_of_its_element": {"Sr 4d": 0.4, "Ca 3d": 0.22}}, "structure": {"cell": {"a": 13.358, "b": 4.038, "c": 6.987, "beta": 100.13}, "sites": [["Sr", "2a", 0, 0, 0], ["Ca", "2d", 0, 0.5, 0.5], ["Ca", "4i", 0.2468, 0, 0.7444]], "relaxed_in": "r²SCAN", "starting_structure": "a calculated one from the Alexandria database"}, "ground_state": {"method": "r²SCAN", "program": "our DFT code", "energy_above_hull_meV_per_atom": null, "magnetic_order": "antiferromagnetic"}, "notes_on_the_results": {"notes": ["This analysis names no shell of its elements.", "Within 1.5 eV of the Fermi level the density of states, per eV and atom and averaged over about 0.1 eV, is highest (2.89) at the upper end of that range. Within 1.5 eV of the Fermi level it is lowest (0.33) at −0.05 eV.", "The remaining notes are on the crystal's structure and ground state.", "The spin density's absolute value adds up to 1.95 μB per formula unit, and the moments within atomic spheres, without their signs, to 0.00. Before it's relaxed, this state lies 28 meV per atom below the one without spin. Another pattern of the spins is too close in energy to rank, so the pattern is in doubt, and with it the bands near the Fermi level. DFT often gives a metal weak moments that the real one lacks, so this one's may not be real.", "The energy above the hull has no value, since the competing phases weren't searched for spins that no one atom holds, which could lower them too."]}, "run_times": {"this_property": ["Our DFT code, r²SCAN single point with density of states (4 atoms, 405 k-points, 2,890-point k-mesh for the density of states, spin-polarised): 14 min on 4 vCPUs (Intel Xeon).", "Our DFT code, r²SCAN single point with density of states (4 atoms, 405 k-points, 2,890-point k-mesh for the density of states, spin-polarised): 4.0 min on 16 vCPUs (Intel Xeon).", "Together these used 2.0 vCPU-hours."]}}